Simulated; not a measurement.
{"formula": "C12H12Cl2N2Zn", "space_group": "P2_1/m", "property": "relaxed structure and formation energy", "method": {"name": "r²SCAN+rVV10", "program": "dft", "known_error": "On molecular and organic crystals with hydrogen in our tests, none with a Hubbard U, it put 14 formation energies 0.1 eV per atom below their measured enthalpies, and made volumes 5% too small, on average. Its competing phases and elements may have used any of our builds. Put on one zero, their energies agreed within 0.13 meV per atom in nine of ten, but about one magnetic run in fifty ended in another state."}, "notes": ["The hull is built from a list of measured and predicted phases of these elements, in the same method. Most of those were relaxed by a learned potential and then loosely by DFT, which in a few left the potential's cell as it was.", "The formation energy leaves out zero-point energy, which matters with so much hydrogen.", "The cohesive energy is relative to free atoms, and not to free molecules.", "An organic compound can lie far above the hull and still keep, since its bonds change only over high barriers.", "The groups are judged by their atoms' distances, and leave out bonds to metals.", "A label such as H1 counts that element's sites, in the structure's order.", "The formation energy is relative to N₂ molecules, H₂ molecules, hcp Zn, graphite and Cl₂ molecules.", "Our list of phases has no other structure of this formula, so none was compared.", "In a crystal of molecules, the gap in r²SCAN+rVV10 was typically 35 to 45% narrower than by G₀W₀ in our tests."], "structure": {"cell": {"a": 7.424, "b": 11.218, "c": 7.893, "beta": 108.59}, "sites": [["N", "4f", 0.2176, 0.1315, 0.4341], ["H", "4f", 0.0582, 0.0006, 0.7924], ["H", "4f", 0.0738, 0.6351, 0.2526], ["H", "4f", 0.1457, 0.5165, 0.1416], ["H", "4f", 0.2887, 0.6547, 0.5553], ["H", "4f", 0.4971, 0.5621, 0.8322], ["H", "4f", 0.5212, 0.1595, 0.8524], ["Zn", "2e", 0.1009, 0.25, 0.233], ["C", "4f", 0.0848, 0.5385, 0.2471], ["C", "4f", 0.2047, 0.0123, 0.421], ["C", "4f", 0.3031, 0.5589, 0.5652], ["C", "4f", 0.327, 0.1841, 0.5857], ["C", "4f", 0.4182, 0.5063, 0.721], ["C", "4f", 0.4317, 0.117, 0.732], ["Cl", "2e", 0.2575, 0.25, 0.0373], ["Cl", "2e", 0.7885, 0.25, 0.12]], "relaxed_in": "r²SCAN+rVV10", "before_relaxation": {"source": "a measured one from the Crystallography Open Database", "space_group": "P2_1/m", "cell": {"a": 7.696, "b": 11.266, "c": 8.143, "beta": 110.61}, "sites": [["N", "4f", 0.2187, 0.1318, 0.4339], ["H", "4f", 0.0355, 0.0117, 0.7793], ["H", "4f", 0.0915, 0.6247, 0.2595], ["H", "4f", 0.1374, 0.5161, 0.1614], ["H", "4f", 0.2959, 0.6389, 0.5587], ["H", "4f", 0.4754, 0.5512, 0.8175], ["H", "4f", 0.4947, 0.1551, 0.8356], ["Zn", "2e", 0.1044, 0.25, 0.2321], ["C", "4f", 0.0897, 0.5397, 0.2507], ["C", "4f", 0.2079, 0.0125, 0.4232], ["C", "4f", 0.3041, 0.5566, 0.5669], ["C", "4f", 0.3238, 0.184, 0.5857], ["C", "4f", 0.4109, 0.5046, 0.7209], ["C", "4f", 0.4224, 0.118, 0.7321], ["Cl", "2e", 0.2592, 0.25, 0.0502], ["Cl", "2e", 0.7991, 0.25, 0.1181]]}}, "values": {"formation_energy_eV_per_atom": -0.209, "energy_above_hull_meV_per_atom": 150, "cohesive_energy_eV_per_atom": 4.84, "band_gap_eV": 3.05, "gap_is_direct": true, "least_direct_gap_eV": 3.05, "density_g_per_cm3": 1.71, "volume_Å3_per_atom": 10.74, "magnetic_order": "none", "covalent_groups_of_non_metals_per_formula_unit": {"C12H12N2": 1}, "dimensions_of_bonding": 0, "is_polar": false, "nearest_neighbours_Å": {"H–C": 1.08, "N–C": 1.34, "N–Zn": 2.04, "Zn–Cl": 2.2}, "neighbours": {"N": "2 C at 1.34 and 1.35 Å (121° apart) and 1 Zn at 2.04 Å", "H1, H2, H3, H4, H5 and H6": "1 C at 1.08 to 1.09 Å", "Zn": "2 N at 2.04 Å and 2 Cl at 2.20 and 2.21 Å [ZnN₂Cl₂, with angles of 81, 111, 116 and 117°]", "C1": "3 H at 1.09 Å and 1 C at 1.49 Å", "C2 and C4": "1 N at 1.34 to 1.35 Å and 2 C at 1.39 to 1.49 Å", "C3, C5 and C6": "1 H at 1.08 to 1.09 Å and 2 C at 1.39 Å (C–C–C 119 to 120°)", "Cl1 and Cl2": "1 Zn at 2.20 to 2.21 Å"}, "lowest_mixture_of_other_formulas": [{"formula": "Zn(NH3)2Cl2", "space_group": "Ima2", "share_of_atoms": 0.379, "formation_energy_eV_per_atom": -0.771, "structure_is_by_analogy": true}, {"formula": "C", "share_of_atoms": 0.362}, {"formula": "CH4", "space_group": "I-43m", "share_of_atoms": 0.259, "formation_energy_eV_per_atom": -0.258, "structure_is_from": "the Materials Project"}], "energy_above_that_mixture_meV_per_atom": 150}, "measured": ["Measured at 298 K: a = 7.696 Å, b = 11.266 Å, c = 8.143 Å and β = 110.61° (Alizadeh et al., Acta Crystallographica E, 2009; COD 2223405). The relaxed volume is 5.7% smaller. In the measured cell, the relaxed fractional coordinates put every atom but H within 0.11 Å of its measured place, and every H within 0.22 Å. A measured place of H is often rough, above all where it was found with X-rays, which hardly see H and put it too near the atom that it is bonded to."], "notes_on_the_results": {"notes": ["DFT reaches this structure both by itself and after a learned potential has taken the relaxation's first steps. No distortion of lower symmetry was looked for, except any that an order of spins or orbitals brings, so the crystal may be unstable against one.", "Its volume ends 6% smaller than in the measured structure from which it began. The calculation leaves out thermal and zero-point expansion.", "The strongest bonds, judged by their lengths, form separate ZnC₁₂N₂H₁₂Cl₂ groups, and the shortest contact between those is H–H at 2.14 Å. Between atoms other than H it is C–C at 3.33 Å.", "No moments survive from a start with parallel spins.", "The band gap is direct, at the zone-boundary point k = (0.5, 0, −0.5). The conduction bands are as low at a point near k = (0.3, 0, 0.34), to within 0.01 eV. Here k is in the reciprocal axes of the conventional cell."]}, "run_times": {"relaxation_and_ground_state": ["The learned potential PET-MAD, first guess at the structure, which DFT may not use (58 atoms): 26 s on 4 vCPUs (Intel Xeon).", "r²SCAN+rVV10 single point, 2 runs (58 atoms, 20 k-points, spin-polarised): 11 to 23 s each on 16 vCPUs (AMD EPYC).", "r²SCAN+rVV10 relaxation, 5 runs (58 atoms): from 9 s (20 k-points, 2 steps) to 71 s (20 k-points, 14 steps) on 16 vCPUs, summing to 2.1 min.", "r²SCAN+rVV10 single point with band energies, 3 runs (58 atoms, 20 k-points): from 14 s (bands at 10 k-points) to 19 s (bands at 58 k-points) on 16 vCPUs, summing to 51 s.", "Together these used 58 vCPU-minutes."]}}